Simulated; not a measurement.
{"formula": "Zn3As2", "space_group": "P4_2/nmc", "property": "relaxed structure and ground state", "method": {"name": "optB88-vdW", "program": "VASP 6.6.1", "in_general": "The crystal is relaxed with density functional theory in VASP, a plane-wave PAW code, using optB88-vdW, a nonlocal van der Waals functional, with spin. DFT starts from a learned potential's guess (PET-MAD or PET-OMat) where that lies near the starting structure, and from the starting structure too where the guess goes far. A few collinear magnetic orders are tried wherever a moment survives, and the relaxation keeps the starting symmetry unless such an order lowers it. All this is at 0 K, for perfectly ordered crystals, without zero-point energy, spin–orbit coupling or a Hubbard U. VASP gives the energies, forces and stresses, and our own optimiser moves the atoms and the cell, with the stress corrected for the finite cutoff."}, "structure": {"origin_choice": 2, "cell": {"a": 8.433, "c": 11.897}, "sites": [["Zn", "8g", 0.25, 0.0339, 0.1372], ["Zn", "8g", 0.25, 0.5038, 0.4], ["Zn", "8g", 0.25, 0.532, 0.8563], ["As", "4c", 0.75, 0.25, 0.0058], ["As", "4d", 0.25, 0.25, 0.4973], ["As", "8f", 0.0039, 0.9961, 0.25]], "relaxed_in": "optB88-vdW", "starting_structure": "a calculated one from the Materials Project", "before_relaxation": {"space_group": "P4_2/nmc", "origin_choice": 2, "cell": {"a": 8.327, "c": 11.736}, "sites": [["Zn", "8g", 0.25, 0.0304, 0.1362], ["Zn", "8g", 0.25, 0.5032, 0.3962], ["Zn", "8g", 0.25, 0.528, 0.8601], ["As", "4c", 0.75, 0.25, 0.0033], ["As", "4d", 0.25, 0.25, 0.4963], ["As", "8f", 0.0023, 0.9977, 0.25]]}}, "values": {"volume_Å3_per_atom": 21.15, "density_g_per_cm3": 5.43, "formation_energy_eV_per_atom": -0.15, "band_gap_eV": 0.0, "magnetic_order": "none"}, "notes_on_the_results": {"notes": ["Relaxed Zn₃As₂: space group P4_2/nmc, 40 atoms in the primitive cell, 21.15 Å³ per atom, 5.43 g/cm³", "Neighbours: Zn1 has 4 As (1 at 2.47, 2 at 2.49 and 1 at 2.94 Å) and 3 Zn (1 at 3.14 and 2 at 3.20 Å) [ZnAs₄ tetrahedron, uneven bonds, angles 102 to 117°]. Zn2 has 4 As (2 at 2.43 and 2 at 2.74 Å, the nearest two 120° apart) and 5 Zn (1 at 3.14, 2 at 3.20 and 2 at 3.24 Å) [ZnAs₄ tetrahedron, uneven bonds, angles 99 to 120°]. Zn3 has 4 As (1 at 2.46, 2 at 2.51 and 1 at 2.91 Å) [ZnAs₄ tetrahedron, uneven bonds, angles 101 to 117°]. As1 has 6 Zn (2 at 2.43, 2 at 2.46 and 2 at 2.94 Å). As2 has 6 Zn (2 at 2.43, 2 at 2.47 and 2 at 2.91 Å). As3 has 6 Zn (2 at 2.49, 2 at 2.51 and 2 at 2.74 Å).", "Formation energy: −0.150 eV per atom, from hcp Zn (space group P6_3/mmc) and grey As (space group R-3m).", "Magnetism: no moments. No lower state came from starting with parallel spins.", "Band gap (optB88-vdW): none, as the valence and conduction bands overlap, by at least 0.05 eV. The density of states at the Fermi level, averaged over about 0.1 eV, is under 0.02 per eV per atom."]}, "run_times": {"this_calculation": ["The learned potential PET-MAD, first guess at the structure, which DFT may not use (40 atoms): 9 s on 4 vCPUs (AMD EPYC).", "VASP, optB88-vdW single point, 4 runs (40 atoms): from 3.6 min (8 k-points, spin-polarised, light settings) to 13 min (64 k-points) on 32 vCPUs, summing to 29 min.", "The learned potential PET-OMat, finite-difference Hessian to precondition DFT's relaxation (40 atoms): 13 s on 4 vCPUs (AMD EPYC).", "VASP, optB88-vdW relaxation (40 atoms, 36 k-points, 4 steps): 16 min on 32 vCPUs (AMD EPYC).", "VASP, optB88-vdW single point with band energies (40 atoms, 64 k-points, bands at 123 k-points): 54 min on 32 vCPUs (AMD EPYC).", "Together these used 53 vCPU-hours."]}}